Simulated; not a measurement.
{"formula": "Sc1.3In0.7Si2O7", "space_group": "C2/m", "property": "random alloy", "of": {"alloy": "(Sc1-xInx)2Si2O7", "x": 0.35}, "method": {"name": "r²SCAN on a special quasirandom cell of 110 atoms, at 0 K and without the entropy of mixing; the gap is HSE06's without spin–orbit coupling, self-consistent on one k-point, plus what a dense mesh adds in the end members, and with degenerate band edges averaged", "program": "The DFT code, and icet 4.0 for the arrangement", "known_error": "In our tests on crystals other than halides to which it gave 4 to 6 eV, HSE06 missed 14 measured band gaps by 0.4 eV on average, nearly always too narrow, and 28 edges of absorption by as much, either way; in 15 alloys, mostly of tetrahedral semiconductors, its bowing was 0.2 eV off on average."}, "notes": ["In our tests two codes' mixing energies differed by up to 1.3 meV per atom, which here would be 0.03 eV in the interaction parameter.", "The distances are means over each shared site's 6 nearest atoms.", "Our list of phases has no other structure of this formula, so none was compared."], "structure": {"cell": {"a": 6.564, "b": 8.548, "c": 4.697, "beta": 102.8}, "sites": [[{"Sc": 0.65, "In": 0.35}, "4g", 0, 0.309, 0], ["Si", "4i", 0.2225, 0, 0.4087], ["O", "2c", 0, 0, 0.5], ["O", "4i", 0.3923, 0, 0.719], ["O", "8j", 0.2355, 0.1568, 0.2149]], "relaxed_in": "r²SCAN", "starting_structure": "one between the relaxed Sc2Si2O7 and In2Si2O7, both begun in the structure of Sc2Si2O7, which is a measured one from the Crystallography Open Database"}, "values": {"band_gap_eV": 5.76, "band_gap_with_spin_orbit_eV": 5.76, "gap_type": "direct", "valence_top_at": "Γ", "conduction_bottom_at": "Γ", "bowing_at_this_x_eV": 1.45, "end_members_gaps_in_this_structure_eV": {"Sc2Si2O7": 6.39, "In2Si2O7": 4.72}, "mixing_energy_meV_per_atom": 2.1, "interaction_parameter_eV_per_shared_site": 0.051, "formation_energy_eV_per_atom": -3.113, "density_g_per_cm3": 3.97, "volume_Å3_per_atom": 11.68, "volume_above_vegards_law_percent": 0.1, "mean_nearest_neighbour_distances_Å": {"Sc–O": 2.13, "In–O": 2.17}}, "ground_state": {"method": "r²SCAN", "program": "dft", "energy_above_hull_meV_per_atom": 2}, "notes_on_the_results": {"notes": ["The bowing is of the gap at Γ, which is 6.79 eV in Sc2Si2O7 and 4.79 in In2Si2O7.", "The structure is the supercell's average, in Sc2Si2O7's symmetry, and the atoms lie up to 0.12 Å from its sites. A learned potential took the relaxation's first steps, and DFT finished it.", "The formation energy is relative to hcp Sc (ferromagnetic in r²SCAN, unlike the real metal; the moments lower it by about 40 meV per atom), tetragonal In, diamond Si and O₂ molecules."]}, "run_times": {"this_property": ["r²SCAN single point, 7 runs (11 atoms): from 7 s (80 k-points, spin-polarised) to 17 s (288 k-points) on 4 vCPUs, summing to 83 s.", "r²SCAN relaxation, 4 runs (11 atoms): from 7 s (48 k-points, 2 steps) to 13 s (60 k-points, 7 steps) on 4 vCPUs, summing to 41 s.", "r²SCAN relaxation (110 atoms, 2×2×2 k-mesh, 4 steps): 49 s on 16 vCPUs (AMD EPYC).", "r²SCAN single point with band energies, 5 runs (11 atoms): from 3 s (80 k-points, bands at 11 k-points) to 14 s (80 k-points, bands at 145 k-points) on 4 vCPUs, summing to 42 s.", "r²SCAN single point with band energies, 2 runs: 6 s (11 atoms, 80 k-points, bands at 148 k-points) and 22 s (110 atoms, 1 k-point, bands at 8 k-points) on 16 vCPUs (AMD EPYC).", "The learned potential PET-MAD, first guess at the structure, which DFT may not use (11 atoms): 16 s on 4 vCPUs (AMD EPYC).", "The learned potential PET-MAD, relaxations of the shaken end members, with the choice of their supercell (110 atoms): 80 s on 4 vCPUs (AMD EPYC).", "HSE06 single point with band energies, 4 runs (11 atoms, bands at 6 k-points): from 10 s (48 k-points) to 16 s (10 k-points) on 16 vCPUs (AMD EPYC), summing to 53 s.", "icet and the learned potential PET-MAD, search for a special quasirandom structure, and its relaxation to start DFT from (110 atoms): 62 s on 4 vCPUs (AMD EPYC).", "r²SCAN+SOC single point with band energies, 2 runs (11 atoms, 10 k-points, bands at 6 k-points): 13 to 14 s each on 4 vCPUs (AMD EPYC).", "HSE06 single point with unfolded bands (110 atoms, 1 k-point, bands at 6 k-points): 25 min on 16 vCPUs (AMD EPYC).", "Together these used 7.6 vCPU-hours.", "Its runs, timed or not, include those on its pure end members."]}}